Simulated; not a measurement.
{"formula": "NaLiGaBr3", "space_group": "P2_1/m", "property": "spin–orbit splittings at the band edges", "method": {"name": "r²SCAN with spin–orbit coupling", "program": "dft", "known_error": "In our tests on 11 semiconductors with no atom heavier than tellurium, r²SCAN's split-off energies were typically 5% under the measured ones (in Carrier and Wei, arXiv:cond-mat/0403409), while its gaps are usually too narrow, and its spin splittings have had only one test against measurement (Sakano et al., arXiv:1205.3005)."}, "notes": ["The bands, and so the gap, were made self-consistent with spin–orbit coupling, with no atom moved.", "The crystal has an inversion, which with time reversal keeps every level twofold, so no band's spins are split.", "Coordinates of k are in the reciprocal axes of the conventional cell.", "The remaining notes are on the crystal's structure and ground state.", "The gap of a halide in r²SCAN+rVV10 is typically 25 to 35% too narrow, by our tests."], "values": {"r²SCAN_gap_without_the_coupling_eV": 3.57, "r²SCAN_gap_with_the_coupling_eV": 3.55, "valence_top_at": "near k = (0.5, 0.17, −0.5)", "conduction_bottom_at": "zone-boundary point k = (0.5, 0, −0.5)", "valence_spin_splitting_meV": 0, "valence_spin_splitting_coefficient_α_eV_Å": 0, "conduction_spin_splitting_meV": 0, "conduction_spin_splitting_coefficient_α_eV_Å": 0}, "structure": {"cell": {"a": 8.544, "b": 4.254, "c": 9.279, "beta": 101.81}, "sites": [["Na", "2e", 0.1562, 0.25, 0.1489], ["Li", "2e", 0.5884, 0.25, 0.6052], ["Ga", "2e", 0.6914, 0.25, 0.2018], ["Br", "2e", 0.0746, 0.25, 0.8288], ["Br", "2e", 0.2987, 0.25, 0.4718], ["Br", "2e", 0.6129, 0.25, 0.8774]], "relaxed_in": "r²SCAN+rVV10", "starting_structure": "a calculated one from the Alexandria database"}, "ground_state": {"method": "r²SCAN+rVV10", "program": "dft", "energy_above_hull_meV_per_atom": 107, "magnetic_order": "none"}, "notes_on_the_results": {"notes": ["Without the coupling, neither edge is a threefold level that lies clear of the other bands, so no split-off energy is given."]}, "run_times": {"this_property": ["r²SCAN single point, 2 runs (12 atoms): 9 s (36 k-points) and 15 s (120 k-points) on 4 vCPUs (Intel Xeon).", "r²SCAN single point with band energies (12 atoms, 36 k-points, bands at 90 k-points): 5 s on 16 vCPUs (Intel Xeon).", "r²SCAN single point with band energies (12 atoms, 36 k-points, bands at 14 k-points): 9 s on 4 vCPUs (Intel Xeon).", "r²SCAN+SOC single point with band energies (12 atoms, 36 k-points, with a search for the band edges over many further k-points): 12 s on 16 vCPUs (Intel Xeon).", "Together these used 6.7 vCPU-minutes."]}}